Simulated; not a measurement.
{"formula": "SrAg3Pd4O12", "space_group": "Im-3", "property": "relaxed structure and formation energy", "method": {"name": "r²SCAN", "program": "dft", "known_error": "On oxides and halides in our tests, it missed measured formation enthalpies by 0.07 eV per atom and volumes by 1% on average. Its competing phases and elements may have used any of our builds. Put on one zero, their energies agreed within 0.13 meV per atom in nine of ten, but about one magnetic run in fifty ended in another state."}, "notes": ["A learned potential took the relaxation's first steps, and DFT finished it. No distortion of lower symmetry was looked for, except any that an order of spins or orbitals brings, so the crystal may be unstable against one.", "The hull is built from a list of measured and predicted phases of these elements, in the same method. Most of those were relaxed by a learned potential and then loosely by DFT, which in a few left the potential's cell as it was.", "In our tests the cohesive energies of 22 transition metals missed by 0.4 eV per atom on average, and a compound carries its elements' errors in proportion.", "The states at the Fermi level are averaged over about 0.1 eV.", "Our list of phases has no other structure of this formula, so none was compared.", "Without a U, r²SCAN can turn an insulating oxide or halide with moments into a metal.", "r²SCAN can give a metal moments that are too large, or that the real one lacks, and can choose the wrong order."], "caution": "Some of these results are doubtful; see the notes after them.", "structure": {"cell": {"a": 7.693}, "sites": [["Ag", "6b", 0, 0.5, 0.5], ["Sr", "2a", 0, 0, 0], ["Pd", "8c", 0.25, 0.25, 0.25], ["O", "24g", 0, 0.1774, 0.3031]], "relaxed_in": "r²SCAN", "before_relaxation": {"source": "a calculated one from the Open Quantum Materials Database", "space_group": "Im-3", "cell": {"a": 7.731}, "sites": [["Ag", "6b", 0, 0.5, 0.5], ["Sr", "2a", 0, 0, 0], ["Pd", "8c", 0.25, 0.25, 0.25], ["O", "24g", 0, 0.1759, 0.3006]]}}, "values": {"formation_energy_eV_per_atom": -0.677, "energy_above_hull_meV_per_atom": 30, "cohesive_energy_eV_per_atom": 3.72, "band_gap_eV": 0.0, "states_at_fermi_level_per_eV_per_atom": 0.41, "unenhanced_sommerfeld_coefficient_mJ_per_K2_per_mol_of_atoms": 0.97, "density_g_per_cm3": 7.5, "volume_Å3_per_atom": 11.38, "magnetic_order": "ferromagnetic", "kind_of_order_is_decided_in_this_method": false, "net_moment_μB_per_formula_unit": 0.54, "dimensions_of_bonding": 3, "is_polar": false, "nearest_neighbours_Å": {"Ag–O": 2.04, "Pd–O": 2.04, "Sr–O": 2.7}, "neighbours": {"Ag": "8 O (4 at 2.04 and 4 at 2.91 Å) [AgO₄ square, angles 84 to 96°; 4 more O at 3.41 Å]", "Sr": "12 O at 2.70 Å [SrO₁₂ icosahedron]", "Pd": "6 O at 2.04 Å [PdO₆ octahedron]", "O": "2 Ag at 2.04 and 2.91 Å, 2 Pd at 2.04 Å and 1 Sr at 2.70 Å"}, "shortest_distances_of_other_pairs_Å": {"Ag–Pd": 3.33, "Sr–Pd": 3.33, "Ag–Ag": 3.85, "Ag–Sr": 3.85, "Pd–Pd": 3.85}, "lowest_mixture_of_other_formulas": [{"formula": "AgPd3O6", "space_group": "Cmmm", "share_of_atoms": 0.633, "formation_energy_eV_per_atom": -0.489, "structure_is_from": "OQMD"}, {"formula": "SrAg2O4", "space_group": "I4_1/a", "share_of_atoms": 0.303, "formation_energy_eV_per_atom": -1.11, "structure_is_by_analogy": true}, {"formula": "Sr2Pd3O8", "space_group": "C2/m", "share_of_atoms": 0.043, "formation_energy_eV_per_atom": -1.389, "structure_is_from": "Alexandria"}, {"formula": "O2", "space_group": "C2/m", "share_of_atoms": 0.02, "formation_energy_eV_per_atom": -0.028, "structure_is_from": "the Materials Project"}], "energy_above_that_mixture_meV_per_atom": 30}, "notes_on_the_results": {"notes": ["Its moments are too faint for the states to be ranked, so the kind of order isn't decided.", "Through its 8 O, Ag shares edges with 4 Ag, 2 Sr and 8 Pd, and corners with 4 Sr. Through its 12 O, Sr shares faces with 8 Pd, edges with 6 Ag, and corners with 12 Ag. Through its 6 O, Pd shares faces with 2 Sr, edges with 6 Ag, and corners with 6 Pd (Pd–O–Pd 140°).", "The formation energy is relative to fcc Ag, fcc Sr (ferromagnetic in r²SCAN, unlike the real metal; the moments lower that metal by about 8 meV per Sr atom), fcc Pd (ferromagnetic in r²SCAN, unlike the real metal; the moments lower that metal by about 10 meV per Pd atom) and O₂ molecules."]}, "run_times": {"relaxation_and_ground_state": ["The learned potential PET-MAD, first guess at the structure, which DFT may not use (20 atoms): 11 s on 4 vCPUs (AMD EPYC).", "r²SCAN single point, 7 runs (20 atoms): from 12 s (5×5×5 k-mesh, light settings) to 35 s (5×5×5 k-mesh, spin-polarised, light settings) on 4 vCPUs, summing to 2.4 min.", "r²SCAN single point, 6 runs (spin-polarised): from 8 s (40 atoms, 54 k-points, light settings) to 33 s (20 atoms, 8×8×8 k-mesh) on 16 vCPUs, summing to 1.8 min.", "r²SCAN relaxation, 2 runs (20 atoms, 6×6×6 k-mesh, spin-polarised, 5 steps): 17 to 27 s each on 16 vCPUs (Intel Xeon).", "r²SCAN single point with band energies (20 atoms, 8×8×8 k-mesh, bands at 57 k-points, spin-polarised): 34 s on 16 vCPUs (Intel Xeon).", "Together these used 61 vCPU-minutes."]}}